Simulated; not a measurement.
{"material": "amorphous SiO₂/largely crystalline HfO₂ with an oxide layer of 75% Ta and 25% Mg", "family": "dipole layers between amorphous silica and largely crystalline hafnia", "design": {"dopant": "Mg", "codopant": "Ta", "share": 75}, "added_cations_1e14_per_cm2": {"Mg": 1.81, "Ta": 5.44}, "method": "Learned potentials made this structure. NEP89 quenched the two films, and PET-MAD relaxed them, and then, with every mass set to 25 u, melted the middle of the stack at 5000 K, held it at 3200 K for 4.5 ps, cooled it to 1400 K in 9 ps and then to 100 K, and relaxed it. r²SCAN at 500 eV (PAW, Γ point, dipole correction) then relaxed it for up to 12 steps, towards 0.12 eV/Å. Atoms tagged 0 stayed where the potentials put them, and those tagged 2 moved as one body. The undoped stacks' and crystalline oxides' values were calculated beforehand in the DFT code, with the same PAW files. A threshold shift is the vacuum step of a blank, which is the same stack with a layer of HfO₂, less this stack's.", "check_against_measurements": "This method missed its check: for six elements, differences between mean shifts were 0.32 V off, where 0.25 was allowed and predicting no change gives 0.44. That supports a large change's direction, and not its size. The other quantities are unchecked.", "limits": "There is no silicon channel, gate metal or fixed charge, and the layer was put at the interface by hand. The potentials have no explicit long-range electrostatics. PET-MAD's energies favour large dipoles more than r²SCAN's do, so it probably exaggerates differences between layers. The slab's free faces can set its gap. The melt's height is fixed by an assumed volume for each oxide, which the added thickness mostly repeats.", "note": "This is one small glass. Its step scatters from glass to glass by 0.6 to 1.2 V, depending on the layer, so only the mean of many is a prediction. A state's shares are as the DFT code divides it among the atoms, and another division would give other shares.", "zero_of_the_shifts": "The blank only adds HfO₂ to HfO₂, which should shift nothing, yet its vacuum step lies 0.26 ± 0.05 V from that of the stack with no layer, for an unknown cause. So the zero of these shifts is unsure by about that much, and those from the blank were mostly more negative than the measured ones. This layer's mean shift is negative from the blank and positive from the stack with no layer, so the calculation doesn't show which way it moves a threshold.", "threshold_shift_of_all_cells_V": {"mean": -0.148, "standard_error": 0.067, "cells": 127, "mean_from_the_stack_with_no_layer": 0.116}, "r2SCAN": {"vacuum_step_hafnia_less_silica_eV": -2.047, "slab_gap_eV": 3.647, "highest_filled_state_shares": {"Si": 0.03, "O": 0.95, "Hf": 0.0, "Ta": 0.0, "Mg": 0.02}, "lowest_empty_state_shares": {"Si": 0.0, "O": 0.37, "Hf": 0.14, "Ta": 0.5, "Mg": 0.0}, "threshold_shift_V": 0.026, "largest_force_left_eV_per_angstrom": 0.076, "dopants": {"Mg": {"effective_coordination_number": 3.86, "oxygen_bond_angstrom": 1.989, "share_of_its_oxygens_on_Si": 0.67, "share_of_its_oxygens_on_Hf": 0.11}, "Ta": {"effective_coordination_number": 4.93, "oxygen_bond_angstrom": 1.936, "share_of_its_oxygens_on_Si": 0.31, "share_of_its_oxygens_on_Hf": 0.42}}, "Si_O_Si_bridges": 42, "oxygens_on_one_Si": 12, "O_O_bonds": 0}, "structure_from_the_learned_potentials": {"cell_angstrom": [10.5, 10.5, 29.0], "elements": "Si O O Si O O Si O O O O O O O O O O O Si Si O Si O O O O Si Si O O Si O O Si Si O Si O Si Si O O O O Si Si O O O O O O O Si Si O O O Si Si Si O O Si O O O Si O O O Si O Hf Hf O Hf O O O Hf O O Hf O O O O O O Hf Hf Hf O O O O Hf O Hf Hf O O Hf Hf O O Hf O Hf Hf O Hf O Hf O Hf O O O O O Hf O O Hf O O O Hf O O O O O O O O O O O Hf O Hf O O O Ta O O O O Ta O Mg Ta O Ta Ta O O O O O O Ta Mg O O", "tags": "1101100101110010011011110110010001000101000001111001001000110110100010101112221221122122211212112222111212211222211211112211221211212112212211121111111111111111111111111", "positions_angstrom": [[6.388, 0.52, 10.976], [3.286, 6.884, 9.566], [6.627, 9.704, 5.266], [7.594, 1.158, 16.032], [7.355, 6.231, 12.201], [6.718, 4.893, 7.459], [4.509, 2.993, 8.172], [5.887, 2.909, 8.989], [7.6, 8.615, 7.557], [8.968, 0.445, 16.471], [3.677, 5.711, 13.226], [6.633, 10.047, 9.663], [5.556, 5.339, 5.122], [1.045, 4.351, 5.783], [3.866, 9.522, 9.599], [8.348, 3.036, 8.123], [1.243, 9.675, 5.396], [7.297, 4.838, 9.986], [10.087, 4.398, 11.6], [0.204, 8.68, 6.173], [6.874, 10.041, 12.205], [7.399, 9.924, 13.709], [2.494, 0.5, 12.45], [9.523, 5.733, 10.796], [4.457, 6.346, 7.242], [8.795, 9.1, 13.879], [2.907, 8.35, 10.212], [7.862, 9.688, 6.342], [9.864, 2.401, 6.086], [10.368, 3.143, 10.569], [4.021, 10.445, 8.282], [7.293, 3.114, 5.674], [2.915, 6.08, 5.149], [0.932, 2.329, 9.62], [3.371, 5.82, 8.304], [4.822, 3.277, 6.593], [7.117, 3.914, 8.703], [0.508, 0.781, 9.292], [1.555, 5.878, 6.038], [7.954, 6.145, 10.676], [3.652, 4.265, 8.722], [3.831, 10.454, 5.162], [1.917, 5.953, 7.62], [3.85, 1.557, 8.372], [6.113, 4.17, 6.121], [3.37, 1.645, 11.643], [7.557, 7.486, 9.907], [6.196, 9.303, 14.519], [4.782, 0.972, 11.144], [1.891, 1.73, 6.015], [5.171, 9.845, 7.3], [2.353, 2.226, 10.48], [8.015, 0.734, 6.831], [0.844, 2.901, 6.519], [7.482, 4.999, 13.235], [9.223, 9.119, 5.664], [2.683, 10.059, 7.446], [0.941, 3.118, 8.133], [0.24, 9.669, 9.212], [7.735, 8.93, 9.185], [2.395, 0.167, 5.96], [3.136, 8.309, 11.821], [2.526, 2.32, 18.166], [8.362, 2.306, 6.652], [1.354, 8.845, 10.058], [4.749, 7.971, 5.243], [0.517, 7.113, 5.781], [4.431, 6.442, 5.628], [9.199, 9.459, 9.674], [0.293, 8.938, 7.78], [8.741, 4.026, 12.649], [5.069, 9.499, 5.701], [10.076, 2.101, 18.365], [6.424, 2.126, 19.788], [9.302, 0.128, 18.402], [3.708, 9.127, 22.058], [4.826, 7.378, 22.347], [6.191, 0.375, 23.82], [2.401, 7.178, 19.81], [3.707, 5.632, 22.059], [4.824, 0.377, 22.345], [3.706, 7.692, 16.656], [10.465, 5.598, 18.08], [7.489, 9.121, 23.448], [3.708, 2.129, 22.057], [0.14, 9.072, 18.283], [8.959, 5.624, 22.059], [6.235, 2.121, 21.861], [8.633, 0.371, 23.87], [5.205, 4.572, 15.635], [9.257, 7.386, 18.351], [2.241, 9.125, 23.452], [1.143, 5.549, 19.761], [3.384, 3.879, 23.871], [10.374, 7.316, 20.167], [5.103, 3.96, 20.241], [8.633, 3.87, 23.869], [4.823, 3.88, 22.345], [8.638, 7.373, 23.876], [7.486, 2.12, 23.446], [3.744, 0.627, 18.491], [0.881, 8.041, 13.003], [2.412, 3.93, 20.066], [2.238, 2.128, 23.447], [1.292, 5.115, 16.225], [0.942, 3.878, 23.821], [8.96, 9.121, 22.058], [1.377, 9.135, 19.845], [5.229, 5.634, 18.166], [10.077, 7.373, 22.35], [10.073, 3.872, 22.346], [0.989, 9.116, 21.868], [7.488, 5.622, 23.448], [8.053, 9.013, 18.299], [6.566, 9.07, 19.681], [3.39, 7.38, 23.878], [1.091, 2.212, 19.756], [0.926, 6.558, 14.957], [1.059, 9.651, 14.891], [5.367, 8.833, 18.099], [6.237, 9.119, 21.864], [6.196, 7.373, 23.821], [3.793, 3.89, 18.616], [7.866, 5.619, 17.701], [6.192, 3.876, 23.819], [2.238, 5.628, 23.451], [10.361, 0.322, 20.235], [0.985, 2.121, 21.863], [7.6, 3.747, 19.431], [9.104, 3.741, 17.71], [6.236, 5.623, 21.863], [2.288, 0.543, 19.956], [0.986, 5.622, 21.865], [10.359, 3.922, 20.224], [6.15, 7.439, 16.107], [3.384, 0.379, 23.87], [8.958, 2.12, 22.055], [3.765, 0.034, 16.609], [0.947, 7.372, 23.826], [0.942, 0.377, 23.82], [5.128, 0.321, 20.134], [6.577, 5.541, 19.732], [5.127, 7.374, 20.152], [10.074, 0.372, 22.346], [3.717, 9.052, 14.45], [3.738, 2.783, 12.749], [7.702, 5.52, 14.754], [3.869, 7.405, 18.468], [7.594, 1.035, 14.306], [6.232, 3.949, 13.268], [0.85, 4.744, 12.444], [5.076, 2.272, 18.319], [2.353, 9.33, 13.306], [7.635, 0.566, 19.563], [1.765, 6.247, 13.057], [6.536, 5.728, 16.269], [10.283, 3.913, 16.158], [4.143, 4.185, 13.997], [10.325, 8.29, 14.74], [6.308, 0.318, 16.53], [3.064, 9.155, 18.74], [7.702, 2.702, 16.623], [7.303, 1.798, 11.079], [2.586, 5.454, 17.919], [2.658, 4.087, 15.184], [5.016, 9.248, 16.035], [7.508, 2.418, 12.814], [7.682, 7.193, 19.831], [9.531, 7.715, 16.33]]}, "structure_after_r2SCAN": {"cell_angstrom": [10.5, 10.5, 29.0], "elements": "Si O O Si O O Si O O O O O O O O O O O Si Si O Si O O O O Si Si O O Si O O Si Si O Si O Si Si O O O O Si Si O O O O O O O Si Si O O O Si Si Si O O Si O O O Si O O O Si O Hf Hf O Hf O O O Hf O O Hf O O O O O O Hf Hf Hf O O O O Hf O Hf Hf O O Hf Hf O O Hf O Hf Hf O Hf O Hf O Hf O O O O O Hf O O Hf O O O Hf O O O O O O O O O O O Hf O Hf O O O Ta O O O O Ta O Mg Ta O Ta Ta O O O O O O Ta Mg O O", "tags": "1101100101110010011011110110010001000101000001111001001000110110100010101112221221122122211212112222111212211222211211112211221211212112212211121111111111111111111111111", "positions_angstrom": [[6.522, 0.557, 10.859], [3.295, 6.87, 9.561], [6.627, 9.704, 5.266], [7.946, 1.019, 15.861], [7.548, 6.212, 12.177], [6.718, 4.893, 7.459], [4.509, 2.993, 8.172], [5.88, 2.923, 8.997], [7.6, 8.615, 7.557], [9.335, 0.307, 16.261], [3.957, 5.67, 13.091], [6.673, 10.058, 9.57], [5.556, 5.339, 5.122], [1.045, 4.351, 5.783], [3.874, 9.524, 9.602], [8.348, 3.036, 8.123], [1.243, 9.675, 5.396], [7.331, 4.842, 9.979], [10.274, 4.45, 11.486], [0.204, 8.68, 6.173], [7.133, 10.065, 12.026], [7.607, 9.868, 13.531], [2.68, 0.486, 12.406], [9.626, 5.721, 10.65], [4.457, 6.346, 7.242], [8.956, 9.001, 13.761], [2.931, 8.333, 10.192], [7.862, 9.688, 6.342], [9.864, 2.401, 6.086], [10.492, 3.122, 10.559], [4.021, 10.445, 8.282], [7.293, 3.114, 5.674], [2.915, 6.08, 5.149], [1.022, 2.307, 9.596], [3.371, 5.82, 8.304], [4.822, 3.277, 6.593], [7.117, 3.914, 8.703], [0.58, 0.765, 9.289], [1.555, 5.878, 6.038], [8.053, 6.133, 10.619], [3.652, 4.265, 8.722], [3.831, 10.454, 5.162], [1.917, 5.953, 7.62], [3.85, 1.557, 8.372], [6.113, 4.17, 6.121], [3.516, 1.641, 11.575], [7.621, 7.486, 9.893], [6.328, 9.26, 14.244], [4.918, 0.966, 11.067], [1.891, 1.73, 6.015], [5.171, 9.845, 7.3], [2.452, 2.2, 10.452], [8.015, 0.734, 6.831], [0.844, 2.901, 6.519], [7.732, 4.954, 13.163], [9.223, 9.119, 5.664], [2.683, 10.059, 7.446], [0.941, 3.118, 8.133], [0.273, 9.665, 9.209], [7.778, 8.927, 9.165], [2.395, 0.167, 5.96], [3.197, 8.191, 11.792], [2.912, 2.217, 17.979], [8.362, 2.306, 6.652], [1.381, 8.837, 10.064], [4.749, 7.971, 5.243], [0.517, 7.113, 5.781], [4.431, 6.442, 5.628], [9.23, 9.479, 9.67], [0.293, 8.938, 7.78], [8.986, 4.019, 12.558], [5.069, 9.499, 5.701], [10.472, 2.006, 18.155], [6.802, 2.037, 19.587], [9.672, 0.034, 18.199], [4.117, 9.028, 21.863], [5.234, 7.28, 22.152], [6.6, 0.277, 23.624], [2.788, 7.108, 19.668], [4.116, 5.533, 21.864], [5.232, 0.279, 22.149], [4.13, 7.56, 16.475], [10.854, 5.515, 17.903], [7.898, 9.022, 23.253], [4.117, 2.031, 21.862], [0.485, 8.963, 18.08], [9.368, 5.526, 21.864], [6.644, 2.023, 21.666], [9.042, 0.273, 23.674], [5.512, 4.64, 15.498], [9.597, 7.278, 18.19], [2.649, 9.027, 23.256], [1.544, 5.458, 19.571], [3.793, 3.78, 23.676], [10.76, 7.223, 19.984], [5.489, 3.864, 20.034], [9.042, 3.771, 23.673], [5.232, 3.781, 22.15], [9.047, 7.274, 23.68], [7.894, 2.022, 23.25], [4.128, 0.523, 18.302], [0.989, 8.05, 12.893], [2.812, 3.831, 19.868], [2.647, 2.029, 23.252], [1.603, 5.115, 16.061], [1.351, 3.779, 23.626], [9.369, 9.022, 21.863], [1.723, 9.045, 19.64], [5.622, 5.572, 17.996], [10.486, 7.274, 22.155], [10.482, 3.774, 22.15], [1.398, 9.018, 21.672], [7.897, 5.523, 23.253], [8.419, 8.925, 18.14], [6.936, 8.999, 19.493], [3.798, 7.281, 23.682], [1.488, 2.111, 19.55], [1.281, 6.568, 14.814], [1.231, 9.61, 14.823], [5.681, 8.803, 17.954], [6.645, 9.02, 21.668], [6.605, 7.274, 23.626], [4.169, 3.797, 18.404], [8.23, 5.505, 17.57], [6.601, 3.777, 23.624], [2.646, 5.529, 23.256], [10.75, 0.22, 20.03], [1.394, 2.023, 21.668], [7.995, 3.636, 19.271], [9.468, 3.629, 17.5], [6.645, 5.524, 21.668], [2.684, 0.441, 19.772], [1.395, 5.523, 21.67], [10.768, 3.826, 20.028], [6.635, 7.478, 15.993], [3.793, 0.28, 23.674], [9.366, 2.022, 21.86], [4.126, -0.009, 16.403], [1.355, 7.274, 23.631], [1.351, 0.279, 23.625], [5.515, 0.23, 19.949], [6.975, 5.427, 19.546], [5.492, 7.291, 19.963], [10.483, 0.273, 22.15], [3.884, 8.966, 14.34], [3.926, 2.779, 12.657], [8.044, 5.443, 14.669], [4.231, 7.34, 18.32], [7.874, 0.953, 14.148], [6.498, 3.885, 13.189], [1.059, 4.882, 12.254], [5.458, 2.174, 18.114], [2.502, 9.332, 13.264], [8.02, 0.491, 19.366], [2.094, 6.34, 12.811], [6.874, 5.732, 16.162], [10.616, 3.877, 15.953], [4.433, 4.166, 13.879], [10.52, 8.231, 14.607], [6.694, 0.145, 16.364], [3.346, 9.062, 18.47], [8.066, 2.546, 16.486], [7.431, 1.84, 10.93], [2.968, 5.401, 17.769], [2.991, 4.046, 15.111], [5.315, 9.148, 15.847], [7.789, 2.374, 12.668], [8.04, 7.101, 19.663], [9.776, 7.53, 16.179]]}, "run_times": ["melt and quench of 2 cells with the learned potential PET-MAD, 64 runs (169 atoms): 2,224 to 4,476 s each on 4 vCPUs (AMD EPYC, Intel Xeon).", "r²SCAN relaxation, 128 runs (169 atoms): 119 to 1,225 s each on 16 vCPUs (AMD EPYC, Intel Xeon).", "HSE06 single point, 4 runs (169 atoms): 440 to 830 s each on 16 vCPUs (AMD EPYC, Intel Xeon)."]}